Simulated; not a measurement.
{"formula": "HfTi4Se10", "space_group": "P-3m1", "property": "optical response and colour of a metal", "method": {"name": "r²SCAN+rVV10", "program": "dft", "known_error": "In our tests on 21 metals, its reflectance near 633 nm missed the measured one by 4 percentage points in the median, but by 19 to 28 in copper, TiN and AuAl₂, and in an earlier test by 38 in VN."}, "notes": ["The spectrum is that of independent particles, without local fields or spin–orbit coupling. The free electrons' damping isn't calculated, but taken as 0.1 eV. The transitions between bands are smeared by 0.1 eV, and their lifetimes, which would smooth peaks and dips, are left out.", "A reflectance is a flat surface's at normal incidence, and the colour is that of its mirror reflection in daylight. They and ε are means over polarisations. The film is free-standing and has that mean ε, and the sunlight is AM1.5G. The sphere is far smaller than the wavelength, and a value for a range is a mean over photon energy. The dip is the lowest clear local minimum from 390 to 750 nm, and its place is only rough.", "Local fields would change ε most for light polarised perpendicular to its layers."], "caution": "Some of these results are doubtful; see the notes after them.", "values": {"unscreened_plasma_energy_of_free_electrons_eV": null, "polarisation_of_plasmon_and_onset": "none, as they are those of the mean ε", "lowest_plasmon_eV": null, "interband_onset_eV": null, "reflectance_percent": {"450 nm": 30, "550 nm": 40, "633 nm": 46, "650 nm": 47}, "permittivity_at_633_nm": {"ε1": 1.6, "ε2": 15}, "dip_in_reflectance": {"wavelength_nm": 480, "reflectance_percent": 28}, "interband_ε2": {"0.5 eV": 7.7, "0.75 eV": 9.6, "1 eV": 10, "1.25 eV": 12, "1.5 eV": 18, "2 eV": 14, "3 eV": 6.8, "5 eV": 6.9}, "colour_CIELAB": {"L*": 69, "a*": 3, "b*": 14, "C*": 14}, "sunlight_absorbed_by_an_opaque_piece_percent": 59, "daylight_through_a_10_nm_film_percent": 43, "width_of_hyperbolic_range_eV": 0.0, "absorption_of_a_small_sphere_in_water_um2_per_um3": {"400 to 700 nm": 15, "700 to 1350 nm": 3.6}, "mean_interband_ε2_from_800_to_2500_nm": 12}, "structure": {"cell": {"a": 3.592, "c": 30.473}, "sites": [["Hf", "1a", 0, 0, 0], ["Ti", "2c", 0, 0, 0.203], ["Ti", "2c", 0, 0, 0.401], ["Se", "2d", "1/3", "2/3", 0.0534], ["Se", "2d", "1/3", "2/3", 0.2522], ["Se", "2d", "1/3", "2/3", 0.4503], ["Se", "2d", "1/3", "2/3", 0.6483], ["Se", "2d", "1/3", "2/3", 0.8464]], "relaxed_in": "r²SCAN+rVV10", "starting_structure": "a calculated one from the Materials Project"}, "ground_state": {"method": "r²SCAN+rVV10", "program": "dft", "energy_above_hull_meV_per_atom": 12, "magnetic_order": "none"}, "notes_on_the_results": {"notes": ["In this method it is a semimetal, whose few free carriers depend on how the Fermi level is smeared. Their plasma energy comes out about 1.0 eV (1.2 across c and 0.3 along c), which is too rough to count as a value, and the plasmon gets none either.", "Up to 8 eV, the mean ε₂ of the transitions between bands has local peaks of 19 at 1.7 eV and 11 at 3.9 eV. It is already over 1 at 0.3 eV, the lowest energy that is looked at, so no onset is given.", "At 633 nm, by axis, ε is −1.1 + 19i across c and 7.1 + 6.1i along c. Depending on the polarisation, it reflects 54% across c and 29% along c, a contrast of 26 points by the unrounded values.", "Between 0.5 and 5 eV, a small sphere of it in water absorbs with its most prominent peak at 2.40 eV, where its cross-section for each volume is 21 μm² per μm³ and ε is −0.01 + 8.0i for the polarisation that absorbs most. By 5 eV that cross-section has risen further, to 63. The sphere's plasmon needs ε₁ near −3.5 and a small ε₂.", "From 5.76 eV to 6.77 eV, ε₁ is negative for one polarisation and positive for another, and that is the widest of several such stretches. But to count as hyperbolic it has to be larger in size than ε₂ in both, and no such range is 0.05 eV wide. Within that stretch it comes nearest at 6.20 eV, where ε is −1.6 + 4.6i across c and 0.84 + 5.3i along c.", "The remaining notes are on the crystal's structure and ground state.", "The ground state's bands, in r²SCAN+rVV10, touch or overlap only slightly, and that functional can close a real gap.", "Spin–orbit coupling takes the ground state's density of states at the Fermi level from 0.12 to 0.14 per eV per atom."]}, "run_times": {"this_property": ["r²SCAN+rVV10 single point with independent-particle optics (15 atoms, 225 k-points, 239 bands, k·p interpolation between the k-points): 80 s on 16 vCPUs (Intel Xeon)."]}}